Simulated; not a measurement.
{"formula": "Mg4Pd5Al", "space_group": "P4/mmm", "property": "orbital make-up of the electronic states", "method": {"name": "r²SCAN, with Löwdin's projections of the states", "program": "our DFT code", "known_error": "In our tests on 61 crystals, our DFT code and VASP agreed within 0.05 eV on a centre and 1 point on a share nine times in ten, but another choice of orbitals often changes a share by 10 to 60% of itself, and typically moves a centre by 0.1 eV, or by 0.3 for an early metal's d and 0.7 for a metal's p."}, "notes": ["Our DFT code projects the states on free atoms' orbitals, made orthogonal by Löwdin's method, and our own script averages over energy, so counts and shares are approximate.", "A shell's centre is the mean energy of the middle 80% of its filled states, over all its element's atoms, and its marks are the means around their 10% and 90% points. Its count includes its share of the bonds, so a formally empty shell has one too.", "Energies are from the Fermi level, and states are counted down to −12 eV, or −17 for Al 3p. A shell may have gaps between its marks, so its centre is a mean and needn't be a level. Weight in a distant band can pull a mark far out, and the centre too.", "Densities of states are of both spins, and are converged to about 5%, except beside narrow peaks and in dips. Those at the Fermi level are averaged over about 0.1 eV, so beside a steep edge they take in its tail."], "caution": "Some of these results are doubtful; see the notes after them.", "structure": {"cell": {"a": 3.042, "c": 16.66}, "sites": [["Mg", "2g", 0, 0, 0.102], ["Mg", "2g", 0, 0, 0.3049], ["Pd", "1c", 0.5, 0.5, 0], ["Pd", "2h", 0.5, 0.5, 0.2039], ["Pd", "2h", 0.5, 0.5, 0.4115], ["Al", "1b", 0, 0, 0.5]], "relaxed_in": "r²SCAN", "starting_structure": "a calculated one from the Alexandria database"}, "values": {"filled_shells": {"Pd 4d": {"electrons_per_atom": 9.6, "centre_eV": -3.46, "lower_mark_eV": -4.9, "upper_mark_eV": -2.2}, "Al 3p": {"electrons_per_atom": 2.3, "centre_eV": -3.97, "lower_mark_eV": -7.4, "upper_mark_eV": -0.6}}, "states_at_the_fermi_level_per_eV_per_atom": 0.31, "mean_states_per_eV_per_atom_in_ranges_from_the_fermi_level": {"−1.5 to 0 eV": 0.27, "−0.3 to 0 eV": 0.28, "0 to 0.3 eV": 0.35, "0 to 1.5 eV": 0.3}, "shares_at_the_fermi_level_percent": {"Pd 4d": 27, "Al 3p": 11, "the rest": 61}, "states_at_the_fermi_level_per_eV_per_atom_of_its_element": {"Pd 4d": 0.17, "Al 3p": 0.35}}, "ground_state": {"method": "r²SCAN", "program": "our DFT code", "energy_above_hull_meV_per_atom": 2, "magnetic_order": "none"}, "notes_on_the_results": {"notes": ["Within 1.5 eV of the Fermi level the density of states, per eV and atom and averaged over about 0.1 eV, is highest (0.36) at +0.20 eV. Within 1.5 eV of the Fermi level it is lowest (0.24) at −1.30 eV.", "The rest of the states lies in shells that aren't named, such as most elements' outer s, or in no orbital, as between the atoms. At the Fermi level it is so large that the named shells are a poor description. Most metals' empty p shells aren't projected on, so their neighbours' counts and shares take in part of that weight."]}, "run_times": {"this_property": ["Our DFT code, r²SCAN single point with density of states (10 atoms, 432 k-points, 1,936-point k-mesh for the density of states): 18 s on 16 vCPUs (AMD EPYC)."]}}